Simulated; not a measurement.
{"formula": "Sr2CaPbS4", "space_group": "P2/m", "property": "refractive index and optical absorption", "method": {"name": "r²SCAN+rVV10 by independent particles, moved to HSE06's gap, without excitons, local fields, phonons or spin–orbit coupling", "program": "dft", "known_error": "In our tests on 54 crystals with direct gaps over 1.2 eV, it missed the refractive index measured below the gap by 3% on average, while Abbe numbers were about a quarter too high, and absorption near the edge was often only half the measured."}, "notes": ["If p, d or f levels of Pb form a band edge, spin–orbit coupling mixes them, which can brighten a weak or forbidden transition, though not one that parity forbids, and can shrink the spread between polarisations.", "The onsets share the error of HSE06's gap. In our tests on 56 compounds of Tl, Pb or Bi, HSE06 without spin–orbit coupling missed the measured gap by 0.5 eV on average, and was usually too wide.", "Coordinates of k are in the reciprocal axes of the conventional cell.", "The remaining notes are on the crystal's structure and ground state.", "The gap in r²SCAN+rVV10 is typically 20 to 30% too narrow, by our tests.", "With spin–orbit coupling a gap in r²SCAN+rVV10 is usually too narrow, so it needn't be nearer the real one than the gap without."], "caution": "Some of these results are doubtful; see the notes after them.", "values": {"refractive_index_at_long_wavelengths": 2.36, "electronic_permittivity": 5.57, "refractive_index_at_589_nm": 2.49, "refractive_index_at_589_nm_by_polarisation": {"at 5° from a": 2.47, "along b": 2.5, "nearly perpendicular to the ab plane": 2.5}, "birefringence_at_long_wavelengths": 0.025, "birefringence_at_589_nm": 0.031, "abbe_number": 14, "onset_of_direct_absorption_at_1_per_μm_eV": 3.4, "onset_above_band_gap_eV": 0.33, "onset_of_direct_absorption_at_10_per_μm_eV": 3.98, "direct_absorption_at_589_nm_per_μm": 0, "efficiency_of_an_ideal_solar_cell_0.5_μm_thick_by_direct_absorption_percent": 1.6}, "structure": {"cell": {"a": 7.233, "b": 4.185, "c": 7.279, "beta": 109.42}, "sites": [["Sr", "1a", 0, 0, 0], ["Sr", "1f", 0, 0.5, 0.5], ["Ca", "1e", 0.5, 0.5, 0], ["Pb", "1g", 0.5, 0, 0.5], ["S", "2m", 0.2584, 0, 0.7596], ["S", "2n", 0.2534, 0.5, 0.2435]], "relaxed_in": "r²SCAN+rVV10", "starting_structure": "a calculated one from the Alexandria database"}, "ground_state": {"method": "r²SCAN+rVV10", "program": "dft", "energy_above_hull_meV_per_atom": 25, "magnetic_order": "none"}, "notes_on_the_results": {"notes": ["Every transition is moved up by 0.37 eV, which makes the least direct gap 3.25 eV, as in HSE06. The band gap in HSE06 is 3.07 eV, and without phonons nothing is absorbed between the two.", "The transition across r²SCAN+rVV10's least direct gap, at the zone-boundary point k = (0.5, 0, 0), is weak: its Kane energy 2|p|²/m is 0.74 eV, as a mean over polarisations. The first transition at that point whose mean Kane energy is 1 eV or more lies 0.87 eV higher.", "Some polarisation reaches 1 per μm at 3.31 eV, and at 3.82 eV all of them do, a spread of 0.51 eV. The first polarisation lies at 46° from a and the last at 32° from c, 84° apart.", "Up to 10 eV, the mean ε₂, smoothed by 0.1 eV, has a peak of 12 at 5.5 eV.", "Sunlight (AM1.5G) offers 1.5 mA/cm² above the band gap of 3.07 eV, of which a film 500 nm thick on a mirror, with no reflection at its front, absorbs 0.6 by direct transitions. With only the radiative loss of a perfect absorber with that gap, a film's efficiency would be 1.6%.", "Spin–orbit coupling, which is left out, narrows the least direct gap by 0.36 eV, and may move the onsets by as much. A solar cell's efficiency could be far from this one."]}, "run_times": {"this_property": ["HSE06 single point with band energies (8 atoms, 48 k-points, bands at 7 k-points): 15 s on 16 vCPUs (Intel Xeon).", "r²SCAN+rVV10 single point with independent-particle optics (8 atoms, 80 k-points, 88 bands, k·p interpolation between the k-points): 52 s on 4 vCPUs (Intel Xeon).", "r²SCAN+rVV10 single point with independent-particle optics (8 atoms, 80 k-points, 1 k-point for the optics, 32 empty bands): 22 s on 4 vCPUs (Intel Xeon).", "Together these used 8.9 vCPU-minutes."]}}